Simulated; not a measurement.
{"formula": "U2Ni3CuSi4", "space_group": "P-4m2", "property": "magnetic ground state among collinear orders", "method": {"name": "r²SCAN", "program": "dft", "known_error": "On compounds of Ce, Yb and the actinides in our tests, it told rightly whether a magnet has a net moment or is an antiferromagnet in 29 of 41, and gave moments to 30 of 43 that have no magnetic order. Its competing phases and elements may have used any of our builds. Put on one zero, their energies agreed within 0.13 meV per atom in nine of ten, but about one magnetic run in fifty ended in another state."}, "notes": ["The moments are spins alone, and a site's is that within a sphere whose radius is about 0.4 of its atom's shortest bond.", "The values with spin–orbit coupling rest on a further run, with no atom moved and the spins started along c. All the others leave it out. A small change in an actinide's spin doesn't show that the coupling matters little.", "A partly filled 5f shell has several states in r²SCAN, and a calculation can end in one that is up to 0.1 eV per atom above the lowest, with another gap and another ranking of the magnetic orders. In our tests, r²SCAN's volumes for metals with moments on uranium ran from 4% too small to 7% too large.", "The moments on uranium are the spins alone, without the orbital moment, which opposes the spin and is usually as large or larger. The real moments on uranium, and their order, may be quite different, and in many such metals they vanish.", "The fillings of the 5f orbitals in these states weren't compared, so some of the difference between them may not be a coupling of the spins.", "DFT can miss strong correlation in the 5f bands of uranium, so the real states at the Fermi level may be quite different.", "r²SCAN can give a metal moments that are too large, or that the real one lacks, and can choose the wrong order."], "caution": "Some of these results are doubtful; see the notes after them.", "values": {"magnetic_order": "antiferromagnetic", "kind_of_order_is_decided_in_this_method": true, "net_moment_μB_per_formula_unit": 0.0, "site_moments_μB": {"U": [2.18, -2.18]}, "with_spin_orbit": {"sizes_of_spin_moments_μB": {"U": 1.98}}, "without_it_on_the_same_k_points": {"sizes_of_spin_moments_μB": {"U": 2.19}}, "list_of_orders_from_another_structure_or_filling": [{"order": "the ground state's order (spins opposed in all of the U–U pairs at 3.96 Å, half at 5.50 Å, half at 5.58 Å and none at 5.60 Å)", "energy_meV_per_magnetic_atom": -57}, {"order": "spins opposed in half of the U–U pairs at 3.96 Å, half at 5.50 Å, half at 5.58 Å and all at 5.60 Å", "energy_meV_per_magnetic_atom": -9.4}, {"order": "spins opposed in none of the U–U pairs at 3.96 Å, none at 5.50 Å, all at 5.58 Å and none at 5.60 Å", "energy_meV_per_magnetic_atom": -9.2}, {"order": "parallel spins", "energy_meV_per_magnetic_atom": 0}]}, "structure": {"cell": {"a": 4.034, "c": 9.257}, "sites": [["U", "2g", 0, 0.5, 0.2506], ["Ni", "1a", 0, 0, 0], ["Ni", "2g", 0, 0.5, 0.6196], ["Cu", "1b", 0.5, 0.5, 0], ["Si", "1c", 0.5, 0.5, 0.5], ["Si", "1d", 0, 0, 0.5], ["Si", "2g", 0, 0.5, 0.8661]], "relaxed_in": "r²SCAN", "starting_structure": "a calculated one from the Alexandria database"}, "ground_state": {"method": "r²SCAN", "program": "dft", "energy_above_hull_meV_per_atom": 1}, "notes_on_the_results": {"notes": ["By their coarse meshes of k-points, the list's energies can be several meV off.", "The runs in the list of orders had another structure, spin state or filling of the orbitals than the ground state, so their energies don't measure the coupling of its spins.", "Spins are opposed in all of the U–U pairs at 4.03 Å and in half at 5.43 Å. The spins form alternating (110) layers, 2.9 Å apart.", "This is the lowest state found from eight collinear starts. The list's distances and energies, per U, are from rougher runs with fewer k-points, on the structure to which parallel spins first relaxed. With the two compared states relaxed and with the full k-points, this state lies 76 meV per U below parallel spins. The list leaves out further states, from −2.2 up.", "Parallel spins gain 33 meV per U in another structure, to which an opposed order led, and the comparison allows for that. Much of that gain may come from another filling of the f orbitals, and not from the atoms' moves."]}}